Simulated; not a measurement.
{"formula": "Fe2SiO4", "space_group": "Pnma", "property": "the elastic constants, and the bulk, shear and Young's moduli", "method": {"name": "small strains, starting from the crystal as relaxed in r²SCAN+D4", "program": "our DFT code", "run_in": "r²SCAN+D4", "as_run": ["Our DFT code strained the relaxed crystal, in r²SCAN+D4."], "in_general": "The cell is strained slightly along each independent direction, its atoms are relaxed, and the elastic constants are read from the stresses, in the ground state's own method and magnetic order. The moduli are Hill's means for a dense polycrystal at 0 K. They say how a perfect crystal gives at first, and nothing of when it yields or breaks. Our DFT code, VASP or ABINIT gives the forces and stresses, and our own scripts fit the constants to them. Outside our DFT code they also relax the atoms, and they correct VASP's stress for its cutoff."}, "notes": ["Our DFT code strained the relaxed crystal, in r²SCAN+D4."], "values": {"bulk_modulus_in_GPa": 144, "shear_modulus_in_GPa": 50, "Young's_modulus_in_GPa": 133}, "structure": {"cell": {"a": 10.35, "b": 6.041, "c": 4.813}, "sites": [["Fe", "4a", 0, 0, 0], ["Fe", "4c", 0.2203, 0.25, 0.4849], ["Si", "4c", 0.402, 0.25, 0.9324], ["O", "4c", 0.0474, 0.25, 0.7082], ["O", "4c", 0.4097, 0.25, 0.2699], ["O", "8d", 0.1675, 0.5345, 0.2919]], "relaxed_in": "r²SCAN+D4", "starting_structure": "a measured one from the Crystallography Open Database"}, "notes_on_the_results": {"notes": ["Elastic constants in GPa (atoms relaxed under strains of about 1%, x along a and y in the plane of a and b): C₁₁ = 167, C₁₂ = 97.8, C₁₃ = 111, C₂₂ = 255, C₂₃ = 111, C₃₃ = 271, C₄₄ = 45.3, C₅₅ = 58.2, C₆₆ = 31.6.", "A polycrystal, by Hill's mean: bulk modulus 144 GPa, shear modulus 49.5 GPa, Young's modulus 133 GPa, Poisson's ratio 0.35.", "A scan of these strained cells with the program dftd4 found no sharp step in D4."]}, "run_times": {"this_calculation": ["Our DFT code, r²SCAN+D4 relaxation in a fixed cell for the elastic constants, 7 runs (28 atoms, 720 k-points, spin-polarised): from 8.7 min (1 step) to 96 min (6 steps) on 16 vCPUs, summing to 5.9 h.", "Our DFT code, r²SCAN+D4 single point for the elastic constants (28 atoms, 720 k-points, spin-polarised): 5.0 min on 16 vCPUs (AMD EPYC).", "dftd4, D4 dispersion coefficients under strain (28 atoms): 2 s on 4 vCPUs (AMD EPYC).", "Together these used 95 vCPU-hours."]}}